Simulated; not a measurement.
{"formula": "NiSe2", "space_group": "Pa-3", "property": "the elastic constants, and the bulk, shear and Young's moduli, in a hybrid", "method": {"name": "small strains in a hybrid, starting from the crystal as relaxed in r²SCANh", "program": "dft", "run_in": "r²SCANh", "as_run": ["The DFT code strained the relaxed crystal in r²SCANh. Its stresses aren't corrected for its coarse k-mesh, since r²SCAN may not hold this insulator's state."], "in_general": "The crystal is strained slightly along each independent direction, in the hybrid that relaxed it and its own magnetic order. Each cell's atoms are relaxed on a coarse k-mesh, and r²SCAN's change of stress on a fine one corrects for that, except in a magnetic or correlated insulator, or where a strain nearly closes r²SCAN's gap. The moduli are Hill's means at 0 K. The DFT code relaxes the crystal and each strained cell's atoms, and gives the stresses. Our own scripts combine them and fit the constants."}, "notes": ["The DFT code strained the relaxed crystal in r²SCANh. Its stresses aren't corrected for its coarse k-mesh, since r²SCAN may not hold this insulator's state."], "values": {"bulk_modulus_in_GPa": 76, "shear_modulus_in_GPa": 56, "Young's_modulus_in_GPa": 135}, "structure": {"cell": {"a": 6.073}, "sites": [["Ni", "4a", 0, 0, 0], ["Se", "8c", 0.3879, 0.3879, 0.3879]], "relaxed_in": "r²SCANh", "starting_structure": "a measured one from the Crystallography Open Database"}, "notes_on_the_results": {"notes": ["Elastic constants in GPa (atoms relaxed under strains of about 1%, averaged over magnetic domains): C₁₁ = 149, C₁₂ = 39.3, C₄₄ = 57.0.", "A polycrystal, by Hill's mean: bulk modulus 76.0 GPa, shear modulus 56.2 GPa, Young's modulus 135 GPa, Poisson's ratio 0.20."]}, "run_times": {"this_calculation": ["r²SCANh relaxation in a fixed cell for the elastic constants, 7 runs (24 atoms, 18 k-points, spin-polarised): from 58 s to 1.8 min (both of those: 4 steps) on 32 vCPUs, summing to 8.8 min."]}}